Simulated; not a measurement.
{"formula": "CaSe", "space_group": "Fm-3m", "property": "point defect", "of": {"defect": "Mg on Ca's site"}, "method": {"name": "HSE06 supercell at one k-point, with the atoms held where r²SCAN+rVV10 left them after a search in PBEsol, and corrected for its size", "program": "VASP 6.6.1, with our DFT code for the band gap and the permittivities, and pydefect 0.10.1 for the correction"}, "notes": ["Charges from +2 to −2 were calculated, in a supercell of 54 atoms whose images lie 12.5 Å apart. There, at one mean-value k-point, away from Γ, VASP relaxed 16 defect structures with PBEsol, and then, with r²SCAN+rVV10, the best at each charge that the defect held. A relaxation stops, often at its first step in the second functional, once it is predicted to gain under 4 meV more in the first or 8 meV in the second, and that gain is counted. One that runs out of steps may have up to 50 meV left. The size correction (after Kumagai and Oba) uses a static permittivity of 10.8.", "VASP then ran HSE06 on one of the defect's structures and on the perfect cell, with the atoms held. Those are the states that were stable in r²SCAN or might become so, and the hybrid hasn't tested any other charge. The valence-band top is the perfect cell's highest level, moved by r²SCAN's step from its k-point to the true top, and the gap of 3.0 eV is HSE06's by our DFT code.", "An electron that might trap itself beside it wasn't sought. Only the nearest neighbours are listed, so longer bonds may be left out.", "The remaining notes are on the crystal's structure and ground state.", "The gap in r²SCAN+rVV10 is typically 20 to 30% too narrow, by our tests."], "caution": "Some of these results are doubtful; see the notes after them.", "structure": {"cell": {"a": 5.908}, "sites": [["Ca", "4a", 0, 0, 0], ["Se", "4b", 0.5, 0.5, 0.5]], "relaxed_in": "r²SCAN+rVV10", "starting_structure": "a measured one from the Crystallography Open Database"}, "values": {"host_band_gap_eV": 2.97, "stable_charges": [0], "transition_levels": []}, "ground_state": {"method": "r²SCAN+rVV10", "program": "our DFT code", "energy_above_hull_meV_per_atom": 0, "magnetic_order": "none"}, "notes_on_the_results": {"notes": ["The defect is neutral at every Fermi level, with no level found in the gap. No positive state was found to be stable in the gap. No negative state was found to be stable in the gap.", "Counting from the valence-band top, the study from r²SCAN+rVV10's energies, in the same gap, has no level in the gap.", "At a charge of 0, it has 6 Se at 2.86 Å, where Ca had 6 Se at 2.95 Å.", "HSE06 often makes so wide a gap too narrow, by a few tenths of an eV or, in the widest, by over 2 eV, so levels may lie further from one edge or both than is given, and one just inside the true gap may be missed."], "on_the_method": {"known_error": "This sort of defect wasn't checked systematically, but donors' levels deeper than 0.1 eV were 0.3 eV from measured ones on average, and anion vacancies' 0.5 eV."}}, "run_times": {"this_property": ["Our DFT code, r²SCAN single point, 2 runs (2 atoms): 4 s (6×6×6 k-mesh) and 4 s (9×9×9 k-mesh) on 4 vCPUs (AMD EPYC).", "Our DFT code, r²SCAN single point with band energies, 2 runs (2 atoms, 6×6×6 k-mesh): 4 s (bands at 46 k-points) and 4 s (bands at 6 k-points) on 4 vCPUs (AMD EPYC).", "Our DFT code, HSE06 single point (2 atoms, 6×6×6 k-mesh): 4 s on 16 vCPUs (AMD EPYC).", "Our DFT code, r²SCAN single point with band energies (2 atoms, 7×7×7 k-mesh, bands at 4 k-points): 4 s on 4 vCPUs (AMD EPYC).", "Our DFT code, r²SCAN DFPT Γ-point phonons, permittivity and Born charges with their ground state (2 atoms, 6×6×6 k-mesh, further k-points of its own for the field's response): 11 s on 4 vCPUs (AMD EPYC).", "pydefect, finite-size charge corrections, 17 runs: 2 to 3 s each on 4 vCPUs, summing to 42 s.", "Its runs, timed or not, include those on the perfect crystal, and the semilocal search for the defect's structures."]}}